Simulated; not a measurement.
{"formula": "VRuSb", "space_group": "F-43m", "property": "point defect", "of": {"defect": "Ge on Sb's site"}, "method": {"name": "HSE06 supercell at one k-point, with the atoms held where r²SCAN left them after a search in PBEsol, and corrected for its size", "program": "VASP 6.6.1, with our DFT code for the band gap and the permittivities, and pydefect 0.10.1 for the correction"}, "notes": ["Charges from +1 to −1 were calculated, in a supercell of 48 atoms whose images lie 10.4 Å apart. There, at one mean-value k-point, away from Γ, VASP relaxed eight defect structures with PBEsol, and then, with r²SCAN, the best at each charge that the defect held. A relaxation stops, often at its first step in the second functional, once it is predicted to gain under 4 meV more in the first or 8 meV in the second, and that gain is counted. One that runs out of steps may have up to 50 meV left. The size correction (after Kumagai and Oba) uses a static permittivity of 49.", "Only the nearest neighbours are listed, so longer bonds may be left out."], "caution": "Some of these results are doubtful; see the notes after them.", "values": {"host_band_gap_eV": 1.16}, "structure": {"cell": {"a": 6.007}, "sites": [["V", "4a", 0, 0, 0], ["Ru", "4c", 0.25, 0.25, 0.25], ["Sb", "4b", 0.5, 0.5, 0.5]], "relaxed_in": "r²SCAN", "starting_structure": "a calculated one from the Materials Project"}, "ground_state": {"method": "r²SCAN", "program": "our DFT code", "energy_above_hull_meV_per_atom": 14, "magnetic_order": "none"}, "notes_on_the_results": {"notes": ["VASP then ran HSE06 on two of the defect's structures and on the perfect cell, with the atoms held. Those are the states that were stable in r²SCAN or might become so, and the hybrid hasn't tested any other charge. The valence-band top is the perfect cell's highest level, moved by r²SCAN's step from its k-point to the true top, and the gap of 1.2 eV is HSE06's by our DFT code. These values leave out spin–orbit coupling, which narrows the ground state's gap by 0.03 eV.", "A carrier is widely spread in the hybrid. In so small a cell its exchange with itself and the size correction then make its level too deep, so that isn't settled. In our tests such acceptors came out 0.15 to 0.35 eV deeper than measured.", "As the Fermi level rises through the gap, the defect's charge seems to go from 0 to −1. (0/−1) isn't settled, and came out 0.74 eV above the valence-band top and 0.42 eV below the conduction-band bottom. No positive state was found to be stable in the gap.", "Counting from the valence-band top, the study from r²SCAN's energies, in the same gap, has (0/−1) shallow, under 0.01 eV from the valence-band top by a hydrogen-like model.", "At a charge of −1, it has 4 Ru at 2.53 Å and 6 V at 2.94 Å, where Sb had 4 Ru at 2.60 Å and 6 V at 3.00 Å. At a charge of 0, with one unpaired electron, it has 4 Ru at 2.52 Å and 6 V at 2.94 Å, where Sb had 4 Ru at 2.60 Å and 6 V at 3.00 Å.", "At a charge of 0 a carrier has a wide orbital, which in so small a cell gains up to 0.15 eV too much by exchange with itself, so it may be bound that much less.", "At a charge of 0 the host's own atoms have taken moments in the hybrid, which the runs without spin lack. That can make it far too stable, so these levels and energies can't be trusted.", "The remaining notes are on the crystal's structure and ground state.", "In r²SCAN, a gap as narrow as this crystal's is often half the real one, or less."], "on_the_method": {"known_error": "Only two deep acceptors' levels were checked, which were 0.06 and 0.13 eV deeper than measured."}}, "run_times": {"this_property": ["Our DFT code, r²SCAN single point (3 atoms, 6×6×6 k-mesh): 3 s on 4 vCPUs (AMD EPYC).", "Our DFT code, HSE06 single point with band energies (3 atoms, 7×7×7 k-mesh, bands at 7 k-points): 32 s on 16 vCPUs (AMD EPYC).", "Our DFT code, r²SCAN single point with band energies (3 atoms, 7×7×7 k-mesh, bands at 4 k-points): 3 s on 4 vCPUs (AMD EPYC).", "Our DFT code, r²SCAN DFPT Γ-point phonons, permittivity and Born charges with their ground state (3 atoms, 432 k-points, further k-points of its own for the field's response): 19 s on 4 vCPUs (AMD EPYC).", "pydefect, finite-size charge corrections, 8 runs: 1 to 3 s each on 4 vCPUs (AMD EPYC), summing to 16 s.", "Its runs, timed or not, include those on the perfect crystal, and the semilocal search for the defect's structures."]}}